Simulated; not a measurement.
{"series": "β-Hydride elimination from X in BaX2, in the gas", "what_changes": "the ligand X", "about": "These values are gathered from the members' own records, and the series may have further members that aren't given here. A pair of members is compared in the methods that have both. The methods disagree on it if two put it in opposite orders, each by more than any stated margin, and it's otherwise too close to tell if one is within that margin. Signs are counted likewise. A percentage is null where the mean size is within the margin. Agreement between methods doesn't show that they're right.", "quantities": [{"quantity": "the reaction's enthalpy at 298 K, in kJ/mol", "methods_and_checks": ["Single points, in Gaussian bases, on PBE0-D3(BJ) structures, with shared vibrational and spin–orbit terms. CCSD(T) is in a triple-zeta basis, with MP2's correction to quadruple zeta. A member may never have been made. The check that follows covers only the members that are marked as within it. On 16 measured enthalpies of reductive elimination (of H2, CH4, SiH4 or a halogen, mostly from groups 13 and 14), ωB97M-V is off by a mean of 11 kJ/mol (3.7%), and passes the marks that were set beforehand."], "members": [{"member": "BaEt2 (X = Et)", "ωB97M-V": 94.4, "PBE0-D3(BJ)": 111.2, "r²SCAN-D4": 107.1, "ωB97M(2)": 98.1, "CCSD(T)": 93.7}, {"member": "Ba(NMe2)2 (X = NMe2, dimethylamido)", "ωB97M-V": 166.3, "PBE0-D3(BJ)": 181.2, "r²SCAN-D4": 176.7, "ωB97M(2)": 171.2, "CCSD(T)": 167.1}, {"member": "Ba(NEtMe)2 (X = NEtMe, ethylmethylamido)", "ωB97M-V": 150.4, "PBE0-D3(BJ)": 160.6, "r²SCAN-D4": 155.8, "ωB97M(2)": 155.7, "CCSD(T)": 153.9}, {"member": "Ba(NEt2)2 (X = NEt2, diethylamido)", "ωB97M-V": 153.3, "PBE0-D3(BJ)": 164.1, "r²SCAN-D4": 160.2, "ωB97M(2)": 158.3, "CCSD(T)": 156.9}, {"member": "Ba(OMe)2 (X = OMe, methoxo)", "ωB97M-V": 248.9, "PBE0-D3(BJ)": 259.5, "r²SCAN-D4": 259.9, "ωB97M(2)": 252.0, "CCSD(T)": 248.3}, {"member": "Ba(OEt)2 (X = OEt, ethoxo)", "ωB97M-V": 225.3, "PBE0-D3(BJ)": 233.5, "r²SCAN-D4": 232.3, "ωB97M(2)": 230.2, "CCSD(T)": 229.4}, {"member": "Ba(OiPr)2 (X = OiPr, isopropoxo)", "ωB97M-V": 212.5, "PBE0-D3(BJ)": 218.7, "r²SCAN-D4": 217.1, "ωB97M(2)": 219.0, "CCSD(T)": 219.5}], "agreement": {"margin": 4.0, "all methods": {"on_each_member's_sign": {"agree": 7, "disagree": 0}, "on_each_pair's_order": {"agree": 20, "disagree": 0, "too_close_to_tell": 1}}, "PBE0-D3(BJ) against ωB97M-V": {"on_each_member's_sign": {"agree": 7, "disagree": 0}, "on_each_pair's_order": {"agree": 20, "disagree": 0, "too_close_to_tell": 1}, "mean_difference": 11.1, "mean_absolute_difference_as_percent_of_the_mean_size": 6.2, "mean_absolute_difference_in_changes_between_members_as_percent_of_their_mean_size": 6.8}, "r²SCAN-D4 against ωB97M-V": {"on_each_member's_sign": {"agree": 7, "disagree": 0}, "on_each_pair's_order": {"agree": 20, "disagree": 0, "too_close_to_tell": 1}, "mean_difference": 8.29, "mean_absolute_difference_as_percent_of_the_mean_size": 4.6, "mean_absolute_difference_in_changes_between_members_as_percent_of_their_mean_size": 5.8}, "ωB97M(2) against ωB97M-V": {"on_each_member's_sign": {"agree": 7, "disagree": 0}, "on_each_pair's_order": {"agree": 20, "disagree": 0, "too_close_to_tell": 1}, "mean_difference": 4.77, "mean_absolute_difference_as_percent_of_the_mean_size": 2.7, "mean_absolute_difference_in_changes_between_members_as_percent_of_their_mean_size": 2.0}, "CCSD(T) against ωB97M-V": {"on_each_member's_sign": {"agree": 7, "disagree": 0}, "on_each_pair's_order": {"agree": 20, "disagree": 0, "too_close_to_tell": 1}, "mean_difference": 2.53, "mean_absolute_difference_as_percent_of_the_mean_size": 1.6, "mean_absolute_difference_in_changes_between_members_as_percent_of_their_mean_size": 5.2}}}, {"quantity": "the saddle point's enthalpy over the separate reactants at 298 K, in kJ/mol", "methods_and_checks": ["Single points, in Gaussian bases, on PBE0-D3(BJ) structures, with shared vibrational and spin–orbit terms. CCSD(T) is in a triple-zeta basis, with MP2's correction to quadruple zeta. A member may never have been made. The check that follows covers only the members that are marked as within it. A check on 9 measured activation energies (of β-hydride elimination from alkyls of B, Al and Ga, and of the decay of SiH4, Si2H6 and GeH4) missed its marks, as only 5 gave a saddle in PBE0. With ωB97M-V added for such saddles, 9 of the same cases give one, and ωB97M-V is off by a mean of 10 kJ/mol (6.3%), and most on Si2H6, whose saddle lies under its products. Its changes between like molecules are 83% off, and too few are clear for a verdict."], "members": [{"member": "BaEt2 (X = Et)", "note": "In enthalpy the saddle lies below the separate products, so parting those takes more than this barrier.", "ωB97M-V": 76.2, "PBE0-D3(BJ)": 82.5, "r²SCAN-D4": 75.6, "ωB97M(2)": 80.2, "CCSD(T)": 77.5}, {"member": "Ba(NMe2)2 (X = NMe2, dimethylamido)", "note": "In enthalpy the saddle lies below the separate products, so parting those takes more than this barrier.", "ωB97M-V": 100.6, "PBE0-D3(BJ)": 115.1, "r²SCAN-D4": 108.4, "ωB97M(2)": 105.6, "CCSD(T)": 101.2}, {"member": "Ba(NEtMe)2 (X = NEtMe, ethylmethylamido)", "note": "In enthalpy the saddle lies below the separate products, so parting those takes more than this barrier.", "ωB97M-V": 84.8, "PBE0-D3(BJ)": 97.6, "r²SCAN-D4": 89.5, "ωB97M(2)": 91.2, "CCSD(T)": 89.3}, {"member": "Ba(NEt2)2 (X = NEt2, diethylamido)", "note": "In enthalpy the saddle lies below the separate products, so parting those takes more than this barrier.", "ωB97M-V": 81.8, "PBE0-D3(BJ)": 94.9, "r²SCAN-D4": 88.5, "ωB97M(2)": 87.8, "CCSD(T)": 86.8}], "agreement": {"margin": 4.0, "all methods": {"on_each_member's_sign": {"agree": 4, "disagree": 0}, "on_each_pair's_order": {"agree": 5, "disagree": 0, "too_close_to_tell": 1}}, "PBE0-D3(BJ) against ωB97M-V": {"on_each_member's_sign": {"agree": 4, "disagree": 0}, "on_each_pair's_order": {"agree": 5, "disagree": 0, "too_close_to_tell": 1}, "mean_difference": 11.7, "mean_absolute_difference_as_percent_of_the_mean_size": 13.6, "mean_absolute_difference_in_changes_between_members_as_percent_of_their_mean_size": 32.7}, "r²SCAN-D4 against ωB97M-V": {"on_each_member's_sign": {"agree": 4, "disagree": 0}, "on_each_pair's_order": {"agree": 5, "disagree": 0, "too_close_to_tell": 1}, "mean_difference": 4.65, "mean_absolute_difference_as_percent_of_the_mean_size": 5.8, "mean_absolute_difference_in_changes_between_members_as_percent_of_their_mean_size": 35.7}, "ωB97M(2) against ωB97M-V": {"on_each_member's_sign": {"agree": 4, "disagree": 0}, "on_each_pair's_order": {"agree": 5, "disagree": 0, "too_close_to_tell": 1}, "mean_difference": 5.35, "mean_absolute_difference_as_percent_of_the_mean_size": 6.2, "mean_absolute_difference_in_changes_between_members_as_percent_of_their_mean_size": 10.8}, "CCSD(T) against ωB97M-V": {"on_each_member's_sign": {"agree": 4, "disagree": 0}, "on_each_pair's_order": {"agree": 5, "disagree": 0, "too_close_to_tell": 1}, "mean_difference": 2.85, "mean_absolute_difference_as_percent_of_the_mean_size": 3.3, "mean_absolute_difference_in_changes_between_members_as_percent_of_their_mean_size": 21.5}}}]}